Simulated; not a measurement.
{"formula": "Cu2Al2Te3S", "space_group": "C2", "property": "point defect", "of": {"defect": "S vacancy"}, "method": {"name": "DD-RSH-CAM supercell at one k-point, with the atoms held where r²SCAN+rVV10 left them after a search in PBEsol, and corrected for its size", "program": "VASP 6.6.1, with our DFT code for the band gap and the permittivities, our DFT code for the step to the valence-band top, and pydefect 0.10.1 for the correction", "known_error": "Seven anion vacancies' levels were 0.2 eV from measured ones on average. Any check of this hybrid's levels against measurement, here or in the notes, used r²SCAN's step from the supercell's highest filled level to the valence-band top. None was repeated with the hybrid's own step, which is used here. That step is calculated in our DFT code, and is taken to be the same in VASP."}, "notes": ["Charges from +2 to −4 were calculated, in a supercell of 48 atoms whose images lie 10.9 Å apart. There, at one mean-value k-point, away from Γ, VASP relaxed 20 defect structures with PBEsol, and then, with r²SCAN+rVV10, the best at each charge that the defect held. A relaxation stops, often at its first step in the second functional, once it is predicted to gain under 4 meV more in the first or 8 meV in the second, and that gain is counted. One that runs out of steps may have up to 50 meV left. The size correction (after Kumagai and Oba) uses a static permittivity of 9.6 to 10.1 by axis.", "Only the nearest neighbours are listed, so longer bonds may be left out.", "The remaining notes are on the crystal's structure and ground state.", "r²SCAN+rVV10 puts Cu's and Ag's filled d levels too high, so such a compound's gap is typically 0.6 to 1.1 eV too narrow, and can close."], "structure": {"cell": {"a": 12.879, "b": 5.823, "c": 5.836, "beta": 116.21}, "sites": [["Cu", "4c", 0.1137, 0, 0.8369], ["Al", "4c", 0.1178, 0.4522, 0.387], ["Te", "2a", 0, 0.7277, 0], ["Te", "4c", 0.2496, 0.7212, 0.7611], ["S", "2b", 0, 0.229, 0.5]], "relaxed_in": "r²SCAN+rVV10", "starting_structure": "a calculated one from the Open Quantum Materials Database"}, "values": {"host_band_gap_eV": 2.47, "stable_charges": [0, -1, -2], "transition_levels": [{"charges": "0/-1", "above_valence_band_eV": 1.58, "below_conduction_band_eV": 0.89}, {"charges": "-1/-2", "above_valence_band_eV": 1.96, "below_conduction_band_eV": 0.51}]}, "ground_state": {"method": "r²SCAN+rVV10", "program": "our DFT code", "energy_above_hull_meV_per_atom": 33, "magnetic_order": "none"}, "notes_on_the_results": {"notes": ["VASP then ran DD-RSH-CAM on four of the defect's structures and on the perfect cell, with the atoms held. Those are the states that were stable in r²SCAN or might become so, and the hybrid hasn't tested any other charge. The valence-band top is the perfect cell's highest level, moved by DD-RSH-CAM's own step from its k-point to the true top, and the gap of 2.5 eV is DD-RSH-CAM's by our DFT code. These values leave out spin–orbit coupling, which narrows the ground state's gap by 0.07 eV. The step from the perfect cell's highest filled level to the valence-band top is 0.18 eV, by two DD-RSH-CAM runs in our DFT code on r²SCAN+rVV10's structures: the perfect supercell at its one k-point, and the crystal's own cell on a k-mesh. Having only one k-point shifts that level, usually downwards through the exact exchange, and counting the step from it cancels that error. DD-RSH-CAM's share of exact exchange falls from 100% at short range to 12% at long range, which is the inverse of the crystal's electronic permittivity, and is half way between at 0.4 Å. In our tests DD-RSH-CAM gives Cu₂O its measured gap, but makes those of CuCl, CuBr and CuI 0.5 to 0.8 eV too wide.", "As the Fermi level rises through the gap, the defect's charge goes from 0 to −1, then −2. (0/−1) lies 1.58 eV above the valence-band top and 0.89 eV below the conduction-band bottom. (−1/−2) lies 1.96 eV above the valence-band top and 0.51 eV below the conduction-band bottom. No positive state was found to be stable in the gap.", "Counting from the valence-band top, the study from r²SCAN+rVV10's energies, in HSE06's gap of 2.1 eV, has (0/−1) at 1.40 eV; (−1/−2) at 1.78 eV. That puts (0/−1) 0.66 eV and (−1/−2) 0.28 eV below HSE06's conduction-band bottom.", "At a charge of 0, its 2 nearest Cu (at first 2.29 Å away) move about 0.8 Å inwards, and its 2 nearest Al (at first 2.30 Å away) move about 0.4 Å inwards. At a charge of −1, with one unpaired electron and 65% of the atoms' spin on two Al, two Te and two Cu, its 2 nearest Cu (at first 2.29 Å away) move about 0.9 Å inwards, and its 2 nearest Al (at first 2.30 Å away) move about 0.4 Å inwards. At a charge of −2, one Cu atom nearby moves 1.0 Å towards the site, and then has 1 Cu at 2.38 Å, 2 Al at 2.50 to 2.60 Å and 1 Te at 2.75 Å, while one other Cu atom moves 1.0 Å towards the site."]}, "run_times": {"this_property": ["Our DFT code, r²SCAN DFPT permittivity and Born charges with their ground state (8 atoms, 128 k-points, further k-points of its own for the field's response): 69 s on 16 vCPUs (AMD EPYC).", "Our DFT code, RPA@r²SCAN dielectric matrix at one q-point with its ground state (8 atoms, 4 k-points, 819 empty bands, 150 eV screening cutoff): 29 s on 16 vCPUs (Intel Xeon).", "Our DFT code, DD-RSH-CAM single point (8 atoms, 75 k-points): 2.6 min on 16 vCPUs (Intel Xeon).", "Our DFT code, DD-RSH-CAM's screened stand-in single point with band energies (8 atoms, 75 k-points, bands at 3 k-points): 2.0 min on 16 vCPUs (AMD EPYC).", "Our DFT code, r²SCAN single point, 2 runs (8 atoms): 8 s (48 k-points) and 55 s (200 k-points) on 4 vCPUs.", "Our DFT code, r²SCAN single point with band energies, 3 runs (8 atoms): from 7 s (48 k-points, bands at 20 k-points) to 31 s (48 k-points, bands at 106 k-points) on 4 vCPUs, summing to 51 s.", "Our DFT code, HSE06 single point with band energies (8 atoms, 75 k-points, bands at 3 k-points): 91 s on 16 vCPUs (AMD EPYC).", "Our DFT code, r²SCAN DFPT Γ-point phonons, permittivity and Born charges with their ground state (8 atoms, 128 k-points, further k-points of its own for the field's response): 1.9 min on 16 vCPUs (AMD EPYC).", "pydefect, finite-size charge corrections, 26 runs: 2 to 3 s each on 4 vCPUs (AMD EPYC), summing to 65 s.", "Our DFT code, DD-RSH-CAM single point of the perfect supercell for the step to the valence-band top (48 atoms, 1 k-point): 42 s on 16 vCPUs (Intel Xeon).", "Our DFT code, DD-RSH-CAM single point with band edges for the step to the valence-band top (8 atoms, 125 k-points): 62 s on 16 vCPUs (Intel Xeon).", "Its runs, timed or not, include those on the perfect crystal, and the semilocal search for the defect's structures."]}}